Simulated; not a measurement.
{"formula": "GaAl3P4", "space_group": "P-43m", "property": "a dopant's or impurity's charge states, levels and formation energy", "of": {"defect": "Ta on Ga's site"}, "series": ["Guests on Ga's site in GaAl3P4 (P-43m)", "Ta on Ga's site in different crystals"], "results": {"r²SCAN": {"method": {"name": "r²SCAN supercell at one k-point, searched from several starting structures in PBEsol, corrected for its size, and set against HSE06's band edges, with the energies of the states that are stable or nearly so from a larger supercell of 96 atoms", "program": "VASP 6.6.1 for the supercells and the alignment of the band edges, and our DFT code for the host's permittivities, gap in HSE06 and competing phases, with our own scripts for the search, the relaxations and the size correction", "known_error": "As it's run here, against 33 measured levels of 4d and 5d metals on a site (21 in Si or Ge), this method was 0.18 eV off on average, or 14% of the gap (35% at worst), and mostly too high, where guessing mid-gap is 26% off. Any that it didn't find in the gap (5) count as at its edge. That passed our mark. The tests of the method as it's run here weren't blind: the calculation, and our rules for which values count, were refined after results on those cases had been seen, though nothing was fitted to them. Formation energies were checked only for 8 interstitial 3d metals in Si, and were 0.43 eV (16%) from measured ones on average, and mostly too low.", "formation_energies": "They are VASP's, all shifted by under 0.01 eV, which is our DFT code's difference from it on single points at a charge of +1, each with its own elements. That is because VASP's PAW files here are lighter."}, "values": {"host_band_gap_in_HSE06_eV": 2.31, "stable_charges": [2, 1, 0], "transition_levels": [{"charges": "+2/+1", "above_valence_band_eV": 0.69, "below_conduction_band_eV": 1.61}, {"charges": "+1/0", "above_valence_band_eV": 1.27, "below_conduction_band_eV": 1.03}], "formation_energy_with_fermi_level_at_valence_band_top_eV": {"+2": 1.24, "+1": 1.93, "0": 3.21, "-1": 5.68, "-2": 8.6}, "formation_energy_with_fermi_level_in_mid_gap_eV": 3.09, "growth_for_these_energies": {"favours_the_defect": "most", "chemical_potentials_from_elements_at_0_K_eV": {"Ta": -1.0, "Ga": 0.0}, "in_equilibrium_with": ["solid GaP from the Materials Project", "solid TaP from the Materials Project"]}, "unpaired_electrons": {"+2": 0, "+1": 1, "0": 2}, "capture_of_a_carrier": {"charge_before": 0, "captures": "hole", "zero_phonon_line_eV": 1.27, "relaxation_energy_eV": 0.16, "mean_phonon_energy_meV": 46, "huang_rhys_factor": 3.4, "classical_barrier_to_nonradiative_capture_eV": 2.0, "emission_peak_if_radiative_eV": 1.12, "emission_width_at_300_K_eV": 0.24}}, "bader_charges": {"method": "Bader's partition of r²SCAN's density in our DFT code, on VASP's structures and spins, in units of e. They are usually much smaller than formal charges.", "by_the_cell's_charge": {"+2": {"guest": 1.77, "atom_that_it_replaces": 0.93, "nearest_neighbours": [{"element": "P", "count": 4, "mean_charge": -1.78, "in_the_perfect_crystal": -1.89}]}, "+1": {"guest": 1.61, "atom_that_it_replaces": 0.93, "nearest_neighbours": [{"element": "P", "count": 4, "mean_charge": -1.89, "in_the_perfect_crystal": -1.89}]}, "0": {"guest": 1.41, "atom_that_it_replaces": 0.93, "nearest_neighbours": [{"element": "P", "count": 4, "mean_charge": -1.99, "in_the_perfect_crystal": -1.89}]}}}, "second_code": {"method": "Our DFT code repeated the stable states in r²SCAN as single points on VASP's structures and spins, with its own PAW files and its own energies of the elements. It then searched each for a lower electronic state, with the spin free and the atoms held. The structures, the band edges, any change in a larger supercell and any hydrogen-like estimate are taken from the first calculation, so those aren't checked.", "levels_above_valence_band": {"(+2/+1)": {"VASP_eV": 0.69, "dft_eV": 0.69, "difference_as_percent_of_the_gap": -0.1}, "(+1/0)": {"VASP_eV": 1.27, "dft_eV": 1.27, "difference_as_percent_of_the_gap": -0.2}}, "formation_energy_from_the_elements_in_mid_gap": {"VASP_eV": 2.08, "dft_eV": 2.09, "difference_as_percent": 0.2}, "search_by_charge": {"+2": "It found no state more than 0.05 eV lower.", "+1": "It found no state more than 0.05 eV lower.", "0": "It found no state more than 0.05 eV lower."}}, "g0w0": {"method": "Our DFT code ran G₀W₀ from r²SCAN, without spin–orbit coupling, on the host's own cell, with a k-mesh of 3×3×3, and on the defect's closed shells, with the supercell's 48 sites and one k-point. A closed shell's quasiparticle gives the level with the atoms held, and our own code corrects that for the cell's size, taking its charge as a point. VASP's energy of the relaxation that follows is added where an electron leaves, and subtracted where one arrives. A level that takes several electrons at once is the mean of its steps. These levels weren't converged in the cell's size or checked against measurements, and a d or f level can depend strongly on the functional from which G₀W₀ starts.", "host's_gap_eV": 2.62, "levels": {"(+2/+1)": {"r²SCAN's_level_as_percent_of_HSE06's_gap": 30, "G₀W₀'s_level_above_its_valence_band_eV": 0.86, "as_percent_of_its_gap": 33, "steps": [{"from_charge": 2, "to_charge": 1, "G₀W₀'s_level_with_the_atoms_held_eV": 0.96, "r²SCAN's_relaxation_energy_eV": 0.13, "change_in_a_larger_supercell_eV": 0.03}]}}}}, "HSE06": {"method": {"name": "HSE06 supercell at one k-point, with the atoms relaxed from where r²SCAN left them after a search in PBEsol, and corrected for its size, with r²SCAN's changes of energy in a larger supercell of 96 atoms", "program": "Our DFT code, after the semilocal runs in VASP 6.6.1, with our own scripts for the search, the relaxations and the size correction", "known_error": "As it's run here, against 33 measured levels of 4d and 5d metals on a site (21 in Si or Ge), this method was 0.12 eV off on average, or 10% of the gap (32% at worst), and mostly too high, where guessing mid-gap is 26% off. Any that it didn't find in the gap (6) count as at its edge. That passed our mark. The tests of the method as it's run here weren't blind: the calculation, and our rules for which values count, were refined after results on those cases had been seen, though nothing was fitted to them."}, "values": {"host_band_gap_eV": 2.31, "stable_charges": [2, 1, 0], "transition_levels": [{"charges": "+2/+1", "above_valence_band_eV": 0.58, "below_conduction_band_eV": 1.72}, {"charges": "+1/0", "above_valence_band_eV": 1.24, "below_conduction_band_eV": 1.07}], "capture_of_a_carrier": {"charge_before": 0, "captures": "hole", "zero_phonon_line_eV": 1.24, "relaxation_energy_eV": 0.15, "mean_phonon_energy_meV": 47, "huang_rhys_factor": 3.2, "classical_barrier_to_nonradiative_capture_eV": 2.02, "emission_peak_if_radiative_eV": 1.09, "emission_width_at_300_K_eV": 0.23}}}, "DD-RSH-CAM": {"method": {"name": "DD-RSH-CAM supercell at one k-point, with the atoms relaxed from where r²SCAN left them after a search in PBEsol, and corrected for its size, with r²SCAN's changes of energy in a larger supercell of 96 atoms", "program": "Our DFT code, after the semilocal runs in VASP 6.6.1, with our own scripts for the search, the relaxations and the size correction", "known_error": "As it's run here, against 31 measured levels of 4d and 5d metals on a site (21 in Si or Ge), this method was 0.17 eV off on average, or 13% of the gap (32% at worst), and mostly too high, where guessing mid-gap is 25% off. Any that it didn't find in the gap (6) count as at its edge. That passed our mark. It gave no value for 2 more. The tests of the method as it's run here weren't blind: the calculation, and our rules for which values count, were refined after results on those cases had been seen, though nothing was fitted to them."}, "values": {"host_band_gap_eV": 2.46, "stable_charges": [2, 1, 0], "transition_levels": [{"charges": "+2/+1", "above_valence_band_eV": 0.66, "below_conduction_band_eV": 1.8}, {"charges": "+1/0", "above_valence_band_eV": 1.29, "below_conduction_band_eV": 1.17}], "capture_of_a_carrier": {"charge_before": 0, "captures": "hole", "zero_phonon_line_eV": 1.29, "relaxation_energy_eV": 0.15, "mean_phonon_energy_meV": 47, "huang_rhys_factor": 3.1, "classical_barrier_to_nonradiative_capture_eV": 2.23, "emission_peak_if_radiative_eV": 1.14, "emission_width_at_300_K_eV": 0.23}}}}, "agreement": "The functionals r²SCAN, HSE06 and DD-RSH-CAM agree that this defect can turn positive (a donor level), and that it is stable at a charge of +2, +1 and 0. A level counts here however deep it is, and needn't dope the crystal. Of the levels that can be compared, (+2/+1) differs most: r²SCAN, HSE06 and DD-RSH-CAM put it 30%, 25% and 27% of the way up their gaps, and differ by 5% of the gap. These results aren't independent: the hybrids start from r²SCAN's structures and spins, or from each other's, and try no other charge, and r²SCAN takes HSE06's band edges.", "formation_energy_from_the_elements_in_mid_gap": {"about": "The guest comes from its element at 0 K, and any atom that it replaces returns to its own, so no compound limits their chemical potentials. The Fermi level is in the middle of HSE06's gap, and each method has its own lowest charge there. The elements have r²SCAN's structures and magnetic orders in each method, but for weak moments and moves worth under 0.05 eV, and any change that r²SCAN found in a larger supercell is added in each. Unless it's noted otherwise, the r²SCAN and rev-vdW-DF2 values are VASP's, shifted by our DFT code's difference from it on single points in r²SCAN. The HSE06 value comes from the same code and supercells as its levels, with no dispersion forces. The rev-vdW-DF2 value comes from single points in VASP on r²SCAN's structures and spins, at each charge within 0.5 eV of the lowest in r²SCAN. HSE06's and rev-vdW-DF2's formation energies haven't been checked against measurements. HSE06's value rests on elemental Ta, and a hybrid is poorly suited to a metal with partly filled d bands.", "r²SCAN": {"program": "VASP, shifted towards our DFT code", "charge": 1, "energy_eV": 2.09}, "HSE06": {"program": "our DFT code", "charge": 1, "energy_eV": 2.16, "by_charge_with_fermi_level_at_valence_band_top_eV": {"+2": 0.42, "+1": 1.01, "0": 2.25}}, "rev-vdW-DF2": {"program": "VASP, shifted towards our DFT code", "charge": 1, "energy_eV": 2.31}, "agreement": {"on_the_sign": "they agree", "spread_eV": 0.22, "spread_as_percent_of_the_mean_size": 10}}, "explaining_quantities": {"about": "These are for the first supercell, and the charges that came out stable, except those whose energy is only an estimate. Each functional relaxes from the last one's structure, and stops once it's predicted to gain under 8 meV more (16 in r²SCAN, after its first step), so distances may be a few hundredths of an Å off its own minimum, or still the last one's. One k-point can split bonds that should be equal, by as much as 6% for a soft centre in a narrow gap, and so a splitting of that size doesn't show a real distortion. A guest's move off its site may be false too. Orbitals are Kohn–Sham ones at the supercell's one k-point, which misses the band edges, and count from that functional's own valence-band top with no correction for the cell's charge, so they aren't transition levels. The nearest atoms needn't all be bonded.", "host_band_edges_on_r²SCAN's_structure_with_the_mean_potentials_aligned": {"r²SCAN": {"valence_band_top_eV": 0.0, "conduction_band_bottom_eV": 1.94}, "HSE06": {"valence_band_top_eV": -0.29, "conduction_band_bottom_eV": 2.02}}, "host_static_permittivity_in_r²SCAN_principal_values": [10.0, 10.0, 10.0], "r²SCAN": {"moments_and_shares": "within VASP's atomic spheres", "nearest_atoms_of_the_replaced_atom_Å": {"P": [2.37, 2.37, 2.37, 2.37]}, "by_charge": {"+2": {"nearest_atoms_Å": {"P": [2.41, 2.41, 2.41, 2.41]}, "guest_off_its_site_Å": 0.01, "largest_move_of_a_host_atom_Å": 0.08, "the_cell's_moment_μB": 0, "highest_filled_orbital": {"eV": -0.67, "percent_on_the_guest": 2}, "lowest_empty_orbital": {"eV": 0.93, "percent_on_the_guest": 78}}, "+1": {"nearest_atoms_Å": {"P": [2.44, 2.44, 2.44, 2.44]}, "guest_off_its_site_Å": 0.01, "largest_move_of_a_host_atom_Å": 0.08, "the_cell's_moment_μB": 1, "moment_on_the_guest_μB": 0.62, "highest_filled_orbital": {"eV": 0.71, "percent_on_the_guest": 77}, "lowest_empty_orbital": {"eV": 1.19, "percent_on_the_guest": 79}}, "0": {"nearest_atoms_Å": {"P": [2.46, 2.46, 2.46, 2.46]}, "guest_off_its_site_Å": 0.01, "largest_move_of_a_host_atom_Å": 0.09, "the_cell's_moment_μB": 2, "moment_on_the_guest_μB": 1.16, "highest_filled_orbital": {"eV": 1.11, "percent_on_the_guest": 78}, "lowest_empty_orbital": {"eV": 2.14, "percent_on_the_guest": 54}}}}, "HSE06": {"moments_and_shares": "Hirshfeld's and Voronoi's, in our DFT code", "nearest_atoms_of_the_replaced_atom_Å": {"P": [2.37, 2.37, 2.37, 2.37]}, "by_charge": {"+2": {"nearest_atoms_Å": {"P": [2.4, 2.4, 2.4, 2.4]}, "guest_off_its_site_Å": 0.02, "largest_move_of_a_host_atom_Å": 0.08, "the_cell's_moment_μB": 0, "highest_filled_orbital": {"eV": -0.7, "percent_on_the_guest": 1}, "lowest_empty_orbital": {"eV": 1.42, "percent_on_the_guest": 50}}, "+1": {"nearest_atoms_Å": {"P": [2.41, 2.41, 2.42, 2.42]}, "guest_off_its_site_Å": 0.01, "largest_move_of_a_host_atom_Å": 0.06, "the_cell's_moment_μB": 1, "moment_on_the_guest_μB": 0.71, "highest_filled_orbital": {"eV": 0.61, "percent_on_the_guest": 50}, "lowest_empty_orbital": {"eV": 1.75, "percent_on_the_guest": 51}}, "0": {"nearest_atoms_Å": {"P": [2.44, 2.44, 2.44, 2.44]}, "guest_off_its_site_Å": 0.01, "largest_move_of_a_host_atom_Å": 0.07, "the_cell's_moment_μB": 2, "moment_on_the_guest_μB": 1.35, "highest_filled_orbital": {"eV": 1.07, "percent_on_the_guest": 53}, "lowest_empty_orbital": {"eV": 2.53, "percent_on_the_guest": 23}}}}, "DD-RSH-CAM": {"moments_and_shares": "Hirshfeld's and Voronoi's, in our DFT code", "nearest_atoms_of_the_replaced_atom_Å": {"P": [2.38, 2.38, 2.38, 2.38]}, "by_charge": {"+2": {"nearest_atoms_Å": {"P": [2.4, 2.4, 2.4, 2.4]}, "guest_off_its_site_Å": 0.02, "largest_move_of_a_host_atom_Å": 0.08, "the_cell's_moment_μB": 0, "highest_filled_orbital": {"eV": -0.7, "percent_on_the_guest": 1}, "lowest_empty_orbital": {"eV": 1.63, "percent_on_the_guest": 49}}, "+1": {"nearest_atoms_Å": {"P": [2.42, 2.42, 2.43, 2.43]}, "guest_off_its_site_Å": 0.01, "largest_move_of_a_host_atom_Å": 0.07, "the_cell's_moment_μB": 1, "moment_on_the_guest_μB": 0.73, "highest_filled_orbital": {"eV": 0.53, "percent_on_the_guest": 50}, "lowest_empty_orbital": {"eV": 1.94, "percent_on_the_guest": 51}}, "0": {"nearest_atoms_Å": {"P": [2.45, 2.45, 2.45, 2.45]}, "guest_off_its_site_Å": 0.01, "largest_move_of_a_host_atom_Å": 0.07, "the_cell's_moment_μB": 2, "moment_on_the_guest_μB": 1.39, "highest_filled_orbital": {"eV": 0.96, "percent_on_the_guest": 53}, "lowest_empty_orbital": {"eV": 2.72, "percent_on_the_guest": 21}}}}}, "structure": {"host": {"relaxed_in": "r²SCAN", "relaxed_by": "our DFT code", "cell": {"a": 5.473}, "sites": [["Ga", "1a", 0, 0, 0], ["Al", "3c", 0, 0.5, 0.5], ["P", "4e", 0.2502, 0.2502, 0.2502]], "starting_structure": "an ordered model of a disordered alloy, made by putting other elements into a structure from the Materials Project or the Crystallography Open Database and relaxing it with the learned potential PET-OMat"}, "defect_in_r²SCAN": {"supercell_vectors_Å": [[-5.473, -5.473, 5.473], [-5.473, 5.473, 5.473], [-5.473, 0.0, -10.945]], "the_16_nearest_atoms_from_the_guest_by_charge_Å": {"+2": [["P", 1.4, 1.39, 1.39], ["P", -1.39, -1.4, 1.38], ["P", 1.39, -1.4, -1.39], ["P", -1.39, 1.38, -1.4], ["Al", -2.77, 0.04, 2.77], ["Al", -0.03, 2.77, 2.78], ["Al", 0.06, -2.78, 2.77], ["Al", -2.77, -2.78, -0.06], ["Al", 2.78, 0.04, -2.78], ["Al", -2.79, 2.77, 0.03], ["Al", 2.78, -2.78, 0.05], ["Al", -0.06, -2.78, -2.78], ["Al", 0.03, 2.77, -2.79], ["Al", 2.79, 2.77, -0.04], ["Al", 2.79, -0.05, 2.78], ["Al", -2.78, -0.05, -2.79]], "+1": [["P", 1.41, 1.42, 1.38], ["P", -1.41, 1.42, -1.39], ["P", 1.4, -1.44, -1.39], ["P", -1.4, -1.44, 1.38], ["Al", -2.75, 0.02, 2.75], ["Al", 2.75, 0.02, -2.76], ["Al", 2.76, -0.03, 2.75], ["Al", -2.76, -0.03, -2.76], ["Al", -0.01, 2.77, 2.77], ["Al", 0.04, -2.77, 2.76], ["Al", 0.02, 2.77, -2.77], ["Al", -0.03, -2.77, -2.77], ["Al", -2.77, -2.79, -0.03], ["Al", -2.78, 2.78, 0.02], ["Al", 2.78, -2.78, 0.03], ["Al", 2.79, 2.78, -0.03]], "0": [["P", 1.42, 1.42, 1.42], ["P", -1.43, 1.42, -1.42], ["P", 1.42, -1.43, -1.42], ["P", -1.42, -1.43, 1.42], ["Al", -2.76, 0.0, 2.76], ["Al", 2.76, 0.0, -2.76], ["Al", 0.0, 2.76, 2.76], ["Al", 0.0, 2.76, -2.76], ["Al", -0.01, -2.76, -2.76], ["Al", 0.01, -2.77, 2.76], ["Al", 2.76, -0.01, 2.76], ["Al", -2.76, -0.01, -2.76], ["Al", 2.76, 2.76, 0.0], ["Al", -2.76, 2.76, 0.0], ["Al", 2.76, -2.77, 0.0], ["Al", -2.76, -2.77, 0.0]]}}}, "notes": {"on all the methods": ["Charges from +2 to −2 were calculated, in a supercell of 48 atoms whose images lie 9.5 Å apart. There, at one mean-value k-point, away from Γ, VASP relaxed 35 defect structures with PBEsol, and then, with r²SCAN, the best at each charge that the defect held. A relaxation stops, often at its first step in the second functional, once it is predicted to gain under 4 meV more in the first or 8 meV in the second (16 after its first step), and that gain is counted. One that runs out of steps may have up to 50 meV left. The size correction (after Kumagai and Oba) uses a static permittivity of 10.0. Of the structures in PBEsol, 16 began from random distortions, at charges of +2, +1, 0 and −1. Where PBEsol left other forms near the best there, the lowest few were relaxed in r²SCAN too. That stage found no clearly lower state that is counted.", "Only the nearest neighbours are listed, so longer bonds may be left out.", "Every value leaves out spin–orbit coupling, which in r²SCAN narrows the host's gap by 0.02 eV (1%). It is strong in the 5d shell of Ta, so any level or spin that involves that shell is less sure.", "The host was relaxed with its symmetry kept. On a coarser k-mesh that both codes took, VASP's gap with the supercell's PAW files differs from our DFT code's in HSE06 by +0.003 eV (+0.1%), and in DD-RSH-CAM by +0.009 eV (+0.4%).", "DD-RSH-CAM's share of exact exchange comes from the electronic permittivity in r²SCAN, and wasn't made self-consistent. Fitted to the screening in the random-phase approximation on r²SCAN's bands, its inverse range is 1.24 Å⁻¹.", "The search can still miss a lower structure. In 91 settled defects of a random sample, twelve further random starting structures at each charge that they held lowered the least energy at some Fermi level by over 0.1 eV in 11, in r²SCAN's first supercell. The median of those falls was 0.4 eV (17% of the gap), and the largest 1.9 eV. Counting unstable charges too, 27 of 424 states fell by over 0.1 eV. This record's values include no such further random structures.", "To scale any error here, 0.1 eV is 4.3% of this crystal's gap in HSE06. The tests and other runs of ours that the methods' notes cite mostly used earlier builds of the programs."], "on r²SCAN": ["Aligned by the mean electrostatic potential, HSE06's valence-band top lies 0.29 eV below r²SCAN's, and its conduction-band bottom 0.08 eV above r²SCAN's, whose gap is 1.94 eV with the supercell's settings. Unless it is said below, a deep level stays put while those edges move, so its depth changes by that edge's shift.", "With r²SCAN, VASP also relaxed the states that are stable or nearly so in a larger supercell, of 96 atoms whose images lie 13.4 Å apart, and corrected them likewise. That changed their energies by −0.06 eV at +2, −0.03 eV at +1, −0.02 eV at 0 and −0.07 eV at −1. The results include those changes, while the structures and the relaxation that follows a capture are the first cell's. Any other charge takes the change of the nearest one that was repeated. Counting from the valence-band top, the first cell alone gave (+2/+1) at 0.66 eV; (+1/0) at 1.27 eV.", "No negative state was found to be stable in the gap (though the crossing (0/−1) lies only 0.17 eV inside the conduction band).", "At a charge of +2, it has 4 P at 2.41 Å, where Ga had 4 P at 2.37 Å. At a charge of +1, with one unpaired electron and 81% of the atoms' spin on one Ta, it has 4 P at 2.44 Å, where Ga had 4 P at 2.37 Å. At a charge of 0, with two unpaired electrons and 81% of the atoms' spin on one Ta, it has 4 P at 2.46 Å, where Ga had 4 P at 2.37 Å.", "These energies put the crystal 3 meV per atom above its competing phases of other formulas, which is within the functional's error, so it is taken as level with them, which narrows the chemical potentials' range or fixes them.", "At a charge of 0 the defect can capture a hole from the valence-band top, which frees 1.27 eV. The atoms then move, by 0.8 amu^½ Å in mass-weighted distance, and give 0.16 eV to phonons, so the emission peaks at 1.12 eV. Of that relaxation, 0.06 eV is the correction for the cell's size, mostly for the ions' polarisation beyond it. The motion and its forces are only those within the cell. By the forces that set off that motion, the phonons' mean energy is 46 meV, and so the Huang–Rhys factor is 3.4. That makes the band 0.20 eV wide at half its height in the cold, and 0.24 eV at 300 K. The two states' parabolas cross 2.0 eV up, which is the classical barrier to capture without light. Any error in HSE06's gap passes into these energies. Stiff modes rule the phonons' mean energy, so the Huang–Rhys factor is a lower bound. This isn't the light of a transition within Ta's own d or f shells, which wasn't calculated. In our tests of an earlier version of this method in GaN, emission peaks were 0.15 to 0.9 eV too low, or 4 to 26% of its gap.", "Where Ta has a partly filled d or f shell, its levels are less sure, since r²SCAN misplaces such a shell.", "The chemical potentials rest on energies at 0 K in r²SCAN, by our DFT code, of the elements, the host and any competing phases, each relaxed within its symmetry and searched for lower magnetic states in small cells. Those phases were picked from lists of known and predicted crystals by earlier calculations and learned potentials' estimates, so one may have been missed. Unmeasured cells that seem to be only the host with a little of the guest weren't counted.", "The formation energy depends only on the difference between the two chemical potentials, and other pairs may give the same."], "on HSE06": ["Our DFT code then relaxed the perfect cell and five of the defect's structures in HSE06, on the same lattice. The perfect cell's atoms hardly moved. The valence-band top and the gap of 2.31 eV are HSE06's by our DFT code for the crystal's own cell, whose atoms were relaxed likewise, but on a k-mesh and with its symmetry kept. That hardly changed the gap.", "At each structure's end our DFT code searched for a lower electronic state, with the net spin free. The atoms were held in that search, so it can miss a state that is lower only once they have moved. For the states that count it found none more than 0.03 eV lower.", "With r²SCAN, VASP also relaxed the states that are stable or nearly so in a larger supercell, of 96 atoms whose images lie 13.4 Å apart, and corrected them likewise. That changed their energies by −0.06 eV at +2, −0.03 eV at +1, −0.02 eV at 0 and −0.07 eV at −1. HSE06 wasn't run in that cell, and its energies at those charges are given the same changes. Any other charge takes the change of the nearest one that was repeated.", "As the Fermi level rises through the gap, the defect's charge goes from +2 to +1, then 0. (+2/+1) lies 0.58 eV above the valence-band top and 1.72 eV below the conduction-band bottom. (+1/0) lies 1.24 eV above the valence-band top and 1.07 eV below the conduction-band bottom. No negative state was found to be stable in the gap (though the crossing (0/−1) lies only 0.11 eV inside the conduction band).", "Counting from the valence-band top, the study from r²SCAN's energies, in the same gap, has (+2/+1) at 0.70 eV; (+1/0) at 1.27 eV.", "At a charge of +2, it has 4 P at 2.40 Å, where Ga had 4 P at 2.37 Å. At a charge of +1, with one unpaired electron and 71% of the atoms' spin on one Ta, it has 4 P at 2.41 Å, where Ga had 4 P at 2.37 Å. At a charge of 0, with two unpaired electrons and 68% of the atoms' spin on one Ta, it has 4 P at 2.44 Å, where Ga had 4 P at 2.37 Å.", "The defect's own relaxation in HSE06 gained 0.01 eV at +2, 0.01 eV at +1, 0.01 eV at 0, 0.01 eV at −1 and 0.01 eV at −2.", "At a charge of 0 the defect can capture a hole from the valence-band top, which frees 1.24 eV. The atoms then move, by 0.9 amu^½ Å in mass-weighted distance, and give 0.15 eV to phonons, so the emission peaks at 1.09 eV. Of that relaxation, 0.06 eV is the correction for the cell's size, mostly for the ions' polarisation beyond it. The motion and its forces are only those within the cell. By the forces that set off that motion, the phonons' mean energy is 47 meV, and so the Huang–Rhys factor is 3.2. That makes the band 0.20 eV wide at half its height in the cold, and 0.23 eV at 300 K. The two states' parabolas cross 2.0 eV up, which is the classical barrier to capture without light. Any error in HSE06's gap passes into these energies. Stiff modes rule the phonons' mean energy, so the Huang–Rhys factor is a lower bound. This isn't the light of a transition within Ta's own d or f shells, which wasn't calculated. This hybrid's light, as it's calculated here, wasn't checked against measurement.", "Where Ta has a partly filled d or f shell, its levels are less sure, since its starting structures and spins come from semilocal functionals, and a hybrid too can misplace such a shell."], "on DD-RSH-CAM": ["Our DFT code then relaxed the perfect cell and five of the defect's structures in DD-RSH-CAM, on the same lattice. The perfect cell's atoms moved by up to 0.01 Å, which gained 0.01 eV, and the defect's structures were given the same moves beforehand. The valence-band top and the gap of 2.46 eV are DD-RSH-CAM's by our DFT code for the crystal's own cell, whose atoms were relaxed likewise, but on a k-mesh and with its symmetry kept. That widened the gap by 0.01 eV. DD-RSH-CAM's share of exact exchange falls from 100% at short range to 13% at long range, which is the inverse of the crystal's electronic permittivity, and is half way between at 0.4 Å.", "At each structure's end our DFT code searched for a lower electronic state, with the net spin free. The atoms were held in that search, so it can miss a state that is lower only once they have moved. For the states that count it found none more than 0.03 eV lower.", "With r²SCAN, VASP also relaxed the states that are stable or nearly so in a larger supercell, of 96 atoms whose images lie 13.4 Å apart, and corrected them likewise. That changed their energies by −0.06 eV at +2, −0.03 eV at +1, −0.02 eV at 0 and −0.07 eV at −1. DD-RSH-CAM wasn't run in that cell, and its energies at those charges are given the same changes. Any other charge takes the change of the nearest one that was repeated.", "As the Fermi level rises through the gap, the defect's charge goes from +2 to +1, then 0. (+2/+1) lies 0.66 eV above the valence-band top and 1.80 eV below the conduction-band bottom. (+1/0) lies 1.29 eV above the valence-band top and 1.17 eV below the conduction-band bottom. No negative state was found to be stable in the gap (though the crossing (0/−1) lies only 0.04 eV inside the conduction band).", "Counting from the valence-band top, the study from r²SCAN's energies, in HSE06's gap of 2.3 eV, has (+2/+1) at 0.70 eV; (+1/0) at 1.27 eV. That puts (+2/+1) 1.61 eV and (+1/0) 1.03 eV below HSE06's conduction-band bottom.", "At a charge of +2, it has 4 P at 2.40 Å, where Ga had 4 P at 2.38 Å. At a charge of +1, with one unpaired electron and 73% of the atoms' spin on one Ta, it has 4 P at 2.43 Å, where Ga had 4 P at 2.38 Å. At a charge of 0, with two unpaired electrons and 69% of the atoms' spin on one Ta, it has 4 P at 2.45 Å, where Ga had 4 P at 2.38 Å.", "The defect's own relaxation in DD-RSH-CAM gained 0.02 eV at +2, 0.02 eV at +1, 0.02 eV at 0, 0.02 eV at −1 and 0.02 eV at −2.", "At a charge of 0 the defect can capture a hole from the valence-band top, which frees 1.29 eV. The atoms then move, by 0.8 amu^½ Å in mass-weighted distance, and give 0.15 eV to phonons, so the emission peaks at 1.14 eV. Of that relaxation, 0.06 eV is the correction for the cell's size, mostly for the ions' polarisation beyond it. The motion and its forces are only those within the cell. By the forces that set off that motion, the phonons' mean energy is 47 meV, and so the Huang–Rhys factor is 3.1. That makes the band 0.20 eV wide at half its height in the cold, and 0.23 eV at 300 K. The two states' parabolas cross 2.2 eV up, which is the classical barrier to capture without light. Any error in DD-RSH-CAM's gap passes into these energies. Stiff modes rule the phonons' mean energy, so the Huang–Rhys factor is a lower bound. This isn't the light of a transition within Ta's own d or f shells, which wasn't calculated. This hybrid's light, as it's calculated here, wasn't checked against measurement.", "Where Ta has a partly filled d or f shell, its levels are less sure, since its starting structures and spins come from semilocal functionals, and a hybrid too can misplace such a shell."]}, "run_times": ["HSE06 single point, with a search for lower states, in our DFT code, 2 runs (48 atoms): 61 to 351 s each on 8 vCPUs (AMD EPYC).", "HSE06 relaxation, with a search for lower states, in our DFT code, 6 runs (48 atoms): 26 to 551 s each on 8 vCPUs (AMD EPYC, Intel Xeon).", "HSE06 band edges of the host in our DFT code (8 atoms): 6 s on 16 vCPUs (AMD EPYC).", "HSE06 relaxation of the host's own cell in our DFT code (8 atoms): 13 s on 8 vCPUs (AMD EPYC).", "HSE06 band edges of the host in our DFT code (8 atoms): 11 s on 8 vCPUs (AMD EPYC).", "DD-RSH-CAM single point, with a search for lower states, in our DFT code, 2 runs (48 atoms): 70 to 780 s each on 8 vCPUs (AMD EPYC, Intel Xeon).", "DD-RSH-CAM relaxation, with a search for lower states, in our DFT code, 6 runs (48 atoms): 40 to 1,071 s each on 8 vCPUs (AMD EPYC, Intel Xeon).", "DD-RSH-CAM band edges of the host in our DFT code (8 atoms): 5 s on 16 vCPUs (AMD EPYC).", "DD-RSH-CAM relaxation of the host's own cell in our DFT code (8 atoms): 17 s on 8 vCPUs (AMD EPYC).", "DD-RSH-CAM band edges of the host in our DFT code (8 atoms): 25 s on 8 vCPUs (Intel Xeon).", "HSE06 single point of a reference in our DFT code, 2 runs (1 to 4 atoms): 13 to 23 s each on 8 vCPUs (AMD EPYC).", "r²SCAN single point, with a search for lower states, in our DFT code, 4 runs (48 atoms): 26 to 156 s each on 8 vCPUs (AMD EPYC, Intel Xeon).", "r²SCAN single point of a reference in our DFT code, 2 runs (1 to 4 atoms): 5 to 6 s each on 8 vCPUs (AMD EPYC, Intel Xeon).", "G₀W₀ of the host in our DFT code (8 atoms): 7 s on 16 vCPUs (AMD EPYC).", "G₀W₀ of a doped supercell in our DFT code (48 atoms): 95 s on 16 vCPUs (Intel Xeon)."]}